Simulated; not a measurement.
{"material": "ZrO2 with La on 6.25% of the cation sites and compensating vacancies on 1.56% of the O sites, stress-free", "series": ["Fluorite oxides with 2 La on cation sites and 1 anion vacancy, in a cell of 32 formula units, stress-free: the host changes", "ZrO2 with 2 X on cation sites and 1 anion vacancy, in a cell of 32 formula units, stress-free: the element X changes", "ZrO2 with 2n La on cation sites and n anion vacancies, in a cell of 32 formula units, stress-free: the number n changes", "ZrO2 with 2 La on cation sites and 1 anion vacancy, in a cell of 32 formula units, stress-free: the dopants' arrangement changes"], "method": "Plane-wave PAW DFT in our DFT code, with static nuclei, in a neutral periodic cell of 32 formula units, Zr30La2O63. Structures were searched with the learned potential PET-MAD, which also proposed the steps, and relaxed on r²SCAN+rVV10's forces at the k-point (¼, ¼, ¼). Values in r²SCAN, PBEsol and LDA are each relaxed again in that functional, on its own lattice, and HSE06's are single points on the r²SCAN+rVV10 structures. Energies, gaps and charges are taken on four k-points that include Γ, after a search for lower electronic states, which also tries spin in the main method, and in the others if the gap is narrow. A gap is between the last filled and the first empty level there, a defect's included. The smooth cutoff is centred at 570 eV, or 510 eV in HSE06. The cell's edges are free and its angles held. The polar phase's long axis is a, its polar and spacer layers alternate along b, and its polar axis is c. Space groups are those of the pure oxides. The starting state was tested for a plateau by relaxing its atoms further, towards 0.001 eV/Å, and then its cell if they moved, and any fall of over 0.5 meV per formula unit was kept. The reversed states and any minimum on a route weren't tested so. The cations are in one fixed quasi-random arrangement. Coordinations are Hoppe's effective ones, with their weighted bond lengths. The dopants' and vacancies' sites aren't searched again in the reversed state, so it can differ in energy. Uniform reversal is a climbing elastic band on which the rows of anions along c are held in step, as is the ions' net shift along a and b. The atoms are otherwise free. A barrier is its top over the starting state. That top wasn't tested for a second unstable direction, so a lower way may lie beside it. The polarisation is half the charge that a reversal moves along c, by Berry phases. Those phases, and the images' and the reversed state's energies, are at (¼, ¼, ¼). The steepest slope is the field along c at which the band's own path would run downhill throughout. Nothing is relaxed in a field, so it only estimates the intrinsic coercive field. Real films switch by nuclei and moving walls, at lower fields. The free path holds no atoms, and its barrier depends on the cell's size. It was searched with PET-MAD, on which its way between the saddles rests. The other methods have only the saddle that is highest in the main one.", "known_errors": ["The checks against measurements give mean differences, for r²SCAN+rVV10 unless another method is named. Our marks were set beforehand. A value's is in brackets, and changes between compositions or stresses have to be within 50% of their size, with 80% going the right way.", "The polarisation by the tetragonal route, against spontaneous ones inferred from Y-doped HfO2 films: 12% off on 3 values (mark 20%). This met our marks.", "That polarisation, against √3 times the remanent one of (111) HfO2 films with Ce, Y or Zr: 2.1 times as large on 5 values (mark 20%); the changes are 46% off; 2 of 2 go the right way. This missed our marks. A remanent value counts only the part of a film that is polar and switches.", "The steepest slope of a uniform reversal's energy against its polarisation, on the route where it's least, against the coercive fields along c of (111) HfO2 films with Ce, Y or Zr: 7.7 times as large on 5 values (mark 50%). This missed our marks. Films switch by nuclei and moving walls.", "Barriers have no measured values. Other dopants weren't checked, nor the effects of vacancies or strain.", "VASP's r²SCAN+rVV10 differs by 4% on 22 barriers (of 74 meV per formula unit on average).", "In undoped crystals, on 24 barriers (of 106 meV per formula unit on average), the differences from the RPA are 5% for r²SCAN+rVV10, 7% for r²SCAN, 5% for PBEsol, 9% for LDA and 12% for HSE06.", "The free path is searched twice, the second time harder, and the lower sound one is kept. ", "Our DFT code warns that the Berry phases' mesh is coarse, but 2×2×4 k-points changed 15 polarisations by 0.3% at most.", "Another quasi-random arrangement of the dopants changed 48 uniform barriers by 11% on average, and 37 meV per formula unit at most."], "doubts": ["Some of these results are doubtful; see the notes after them."], "starting_state": {"r²SCAN+rVV10": {"a_b_c_A": [5.3, 5.087, 5.129], "volume_per_cation_site_A3": 34.57, "by_element": {"La": {"coordination": 6.6, "bond_A": 2.395, "bader_charge_e": 2.14}, "Zr": {"coordination": 6.6, "bond_A": 2.144, "bader_charge_e": 2.68}, "O": {"coordination": 3.3, "bond_A": 2.149, "bader_charge_e": -1.35}}, "mean_anion_shifts_from_fluorite_A": {"tetragonal_along_a": 0.352, "polar_along_c": 0.275, "antipolar_along_c": 0.271}}, "gap_eV": {"r²SCAN+rVV10": 3.84, "HSE06": 4.91}}, "uniform_reversal": {"by the tetragonal structure": {"motion": "The threefold oxygens go back through their fluorite sites, and the same layers end polar.", "barrier_meV_per_formula_unit": {"r²SCAN+rVV10": 47.1, "r²SCAN": 47.7, "PBEsol": 43.0, "HSE06": 44.4}, "polarisation_uC_per_cm2": {"r²SCAN+rVV10": 45.4, "r²SCAN": 43.7, "PBEsol": 46.2, "LDA": 45.3}, "steepest_slope_as_a_field_there_and_back_MV_per_cm": {"r²SCAN+rVV10": [8.1, 3.7], "r²SCAN": [7.1, 3.6], "PBEsol": [8.1, 3.7], "LDA": [8.9, 6.3]}, "reversed_state's_energy_meV_per_formula_unit": {"r²SCAN+rVV10": 40.2, "r²SCAN": 38.7, "PBEsol": 35.6, "LDA": 35.3}, "r²SCAN+rVV10": {"tetragonal_minimum": "yes", "anions'_mean_travel_against_the_cations_A": 0.505, "effective_charge_of_an_anion_over_that_travel_e": -1.97, "images": {"charge_switched_uC_per_cm2": [0.0, 6.0, 12.4, 19.4, 25.9, 35.9, 45.6, 52.8, 60.1, 67.7, 74.7, 83.4, 90.8], "energy_meV_per_formula_unit": [0.0, 5.2, 15.1, 23.2, 25.6, 20.6, 15.4, 20.4, 32.5, 43.1, 47.0, 43.4, 40.2], "largest_force_left_eV_per_A": 0.06}}, "top": {"r²SCAN+rVV10": {"a_b_c_A": [5.267, 5.125, 5.133], "volume_per_cation_site_A3": 34.64, "by_element": {"La": {"coordination": 6.9, "bond_A": 2.383, "bader_charge_e": 2.14}, "Zr": {"coordination": 6.4, "bond_A": 2.142, "bader_charge_e": 2.69}, "O": {"coordination": 3.2, "bond_A": 2.15, "bader_charge_e": -1.35}}, "mean_anion_shifts_from_fluorite_A": {"tetragonal_along_a": 0.298, "polar_along_c": -0.136, "antipolar_along_c": -0.111}}, "gap_eV": {"r²SCAN+rVV10": 3.86, "HSE06": 4.94}}}, "with the layers changing roles": {"motion": "The spacer layers turn polar as the polar ones turn into spacers. Halfway is the Pbcn structure, or the tetragonal one where the antipolar shift vanishes.", "barrier_meV_per_formula_unit": {"r²SCAN+rVV10": 36.9, "r²SCAN": 34.6, "HSE06": 34.6}, "polarisation_uC_per_cm2": {"r²SCAN+rVV10": 45.2, "r²SCAN": 42.4, "PBEsol": 45.7}, "steepest_slope_as_a_field_there_and_back_MV_per_cm": {"r²SCAN+rVV10": [8.1, 2.8], "r²SCAN": [7.7, 2.8], "PBEsol": [7.8, 2.6]}, "reversed_state's_energy_meV_per_formula_unit": {"r²SCAN+rVV10": 27.3, "r²SCAN": 24.9, "PBEsol": 25.1}, "antipolar_shift_near_halfway_A": {"r²SCAN+rVV10": 0.04, "r²SCAN": 0.04, "PBEsol": 0.04}, "r²SCAN+rVV10": {"anions'_mean_travel_against_the_cations_A": 0.505, "effective_charge_of_an_anion_over_that_travel_e": -1.96, "images": {"charge_switched_uC_per_cm2": [0.0, -0.6, 0.8, -0.5, 2.5, 7.3, 13.0, 20.9, 31.7, 52.5, 67.2, 80.4, 90.4], "energy_meV_per_formula_unit": [0.0, 0.1, 0.1, 0.0, 0.8, 6.0, 15.5, 27.5, 32.5, 30.2, 36.9, 31.6, 27.3], "largest_force_left_eV_per_A": 0.04}}, "top": {"r²SCAN+rVV10": {"a_b_c_A": [5.27, 5.125, 5.13], "volume_per_cation_site_A3": 34.64, "by_element": {"La": {"coordination": 7.1, "bond_A": 2.397, "bader_charge_e": 2.14}, "Zr": {"coordination": 6.3, "bond_A": 2.139, "bader_charge_e": 2.69}, "O": {"coordination": 3.2, "bond_A": 2.147, "bader_charge_e": -1.35}}, "mean_anion_shifts_from_fluorite_A": {"tetragonal_along_a": 0.297, "polar_along_c": -0.094, "antipolar_along_c": 0.109}}, "gap_eV": {"r²SCAN+rVV10": 4.0, "HSE06": 5.08}}}, "across the cation planes": {"motion": "The threefold oxygens go on through a plane of cations, by the Pbcm structure. That moves charge the opposite way to the other two routes.", "barrier_meV_per_formula_unit": {"r²SCAN+rVV10": 123.7, "r²SCAN": 134.5, "PBEsol": 126.4, "LDA": 124.5, "HSE06": 152.6}, "polarisation_uC_per_cm2": {"r²SCAN+rVV10": 65.4, "r²SCAN": 66.8, "PBEsol": 65.7, "LDA": 65.7}, "steepest_slope_as_a_field_there_and_back_MV_per_cm": {"r²SCAN+rVV10": [14.3, 13.7], "r²SCAN": [14.8, 14.4], "PBEsol": [14.9, 14.4], "LDA": [15.2, 14.5]}, "reversed_state's_energy_meV_per_formula_unit": {"r²SCAN+rVV10": 5.3, "r²SCAN": 5.5, "PBEsol": 4.7, "LDA": 4.4}, "r²SCAN+rVV10": {"anions'_mean_travel_against_the_cations_A": 0.708, "effective_charge_of_an_anion_over_that_travel_e": -2.02, "images": {"charge_switched_uC_per_cm2": [0.0, 8.0, 18.2, 30.9, 47.4, 66.3, 83.3, 98.7, 112.1, 122.7, 130.8], "energy_meV_per_formula_unit": [0.0, 7.2, 34.9, 71.4, 107.4, 123.7, 110.2, 75.7, 36.4, 12.2, 5.3], "largest_force_left_eV_per_A": 0.04}}, "top": {"r²SCAN+rVV10": {"a_b_c_A": [5.326, 5.028, 5.056], "volume_per_cation_site_A3": 33.85, "by_element": {"La": {"coordination": 6.6, "bond_A": 2.415, "bader_charge_e": 2.13}, "Zr": {"coordination": 6.1, "bond_A": 2.128, "bader_charge_e": 2.67}, "O": {"coordination": 3.0, "bond_A": 2.123, "bader_charge_e": -1.34}}, "mean_anion_shifts_from_fluorite_A": {"tetragonal_along_a": 0.354, "polar_along_c": 0.626, "antipolar_along_c": 0.625}}, "gap_eV": {"r²SCAN+rVV10": 3.8, "HSE06": 4.84}}}}, "easiest_uniform_route": {"r²SCAN+rVV10": "with the layers changing roles", "r²SCAN": "with the layers changing roles", "HSE06": "with the layers changing roles"}, "lowest_free_path_found": {"search": "PET-MAD relaxed 14 paths, towards 3 reversed states. The one that was kept, by its r²SCAN+rVV10 top, began as the route with the layers changing roles, taken as a moving front. It has 2 high summits in PET-MAD, of which r²SCAN+rVV10 refined 1.", "barrier_meV_per_formula_unit": {"r²SCAN+rVV10": 30.6, "r²SCAN": 29.1, "PBEsol": 28.1, "LDA": 25.3, "HSE06": 27.3}, "r²SCAN+rVV10": {"barrier_eV_per_cell": 0.98, "barrier_over_the_lowest_uniform_one": 0.83, "rows_of_oxygen_at_the_top": {"under a fifth of the way": 0, "on their way": 9, "over four fifths of the way": 7}}, "top": {"r²SCAN+rVV10": {"a_b_c_A": [5.274, 5.123, 5.133], "volume_per_cation_site_A3": 34.67, "by_element": {"La": {"coordination": 7.1, "bond_A": 2.407, "bader_charge_e": 2.14}, "Zr": {"coordination": 6.4, "bond_A": 2.139, "bader_charge_e": 2.69}, "O": {"coordination": 3.2, "bond_A": 2.147, "bader_charge_e": -1.35}}, "mean_anion_shifts_from_fluorite_A": {"tetragonal_along_a": 0.306, "polar_along_c": -0.114, "antipolar_along_c": 0.135}}, "gap_eV": {"r²SCAN+rVV10": 4.06, "HSE06": 5.15}}}, "changes": {"from": "ZrO2, stress-free", "the barrier to uniform reversal by the tetragonal structure, in meV per formula unit": {"r²SCAN+rVV10": 4.9, "r²SCAN": 6.9, "PBEsol": 1.5, "HSE06": 3.3, "methods_agree_on_the_sign": "too close to tell"}, "the barrier to uniform reversal with the layers changing roles, in meV per formula unit": "Not compared, as the two cases' bands pass by different structures halfway.", "the barrier to uniform reversal across the cation planes, in meV per formula unit": {"r²SCAN+rVV10": -5.4, "r²SCAN": -7.9, "PBEsol": -8.4, "LDA": -6.2, "HSE06": -11.2, "methods_agree_on_the_sign": "yes"}, "the barrier on the lowest free path found, in meV per formula unit": {"r²SCAN+rVV10": -11.6, "r²SCAN": -11.7, "PBEsol": -13.5, "LDA": -13.0, "HSE06": -13.6, "methods_agree_on_the_sign": "yes", "note": "The two paths lead to different reversed states, by different routes, which the methods can rank differently. The two paths differ in kind, as only one has its rows in step at its top."}, "the polarisation that reverses by the tetragonal structure, in μC/cm²": {"r²SCAN+rVV10": -8.3, "r²SCAN": -8.0, "PBEsol": -8.3, "LDA": -11.1, "methods_agree_on_the_sign": "yes"}, "the polarisation that reverses across the cation planes, in μC/cm²": {"r²SCAN+rVV10": -1.1, "r²SCAN": -1.0, "PBEsol": -0.5, "LDA": -0.4, "methods_agree_on_the_sign": "yes"}}, "r²SCAN+rVV10_structure_at_the_top_with_the_layers_changing_roles": {"cell_A": [[10.539, 0.0, 0.0], [0.0, 10.25, 0.0], [0.0, 0.0, 10.26]], "fractional_positions": {"La": "0.9985 0.9945 0.0271; 0.2506 0.4967 0.2641", "Zr": "0.0055 0.9973 0.5245; 0.9906 0.2518 0.2799; 0.9962 0.2579 0.7746; 0.9998 0.5030 0.0181; 0.0133 0.4907 0.5236; 0.9881 0.7500 0.2772; 0.9949 0.7490 0.7664; 0.2393 0.9972 0.2849; 0.2424 0.9920 0.7713; 0.2400 0.2316 0.0026; 0.2646 0.2566 0.5283; 0.2420 0.5000 0.7802; 0.2596 0.7638 0.0318; 0.2616 0.7546 0.5263; 0.5002 0.0134 0.0274; 0.5131 0.9986 0.5312; 0.5006 0.2453 0.2810; 0.4939 0.2610 0.7814; 0.5056 0.5221 0.0086; 0.5101 0.4994 0.5272; 0.4966 0.7633 0.2795; 0.4906 0.7636 0.7776; 0.7422 0.0055 0.2724; 0.7470 0.9923 0.7745; 0.7535 0.2473 0.0152; 0.7593 0.2533 0.5267; 0.7318 0.5025 0.2716; 0.7472 0.4964 0.7715; 0.7545 0.7513 0.0162; 0.7596 0.7526 0.5201", "O": "0.1592 0.1188 0.1408; 0.0833 0.1060 0.3758; 0.1714 0.1088 0.6234; 0.1129 0.1277 0.8777; 0.0875 0.3639 0.1429; 0.1401 0.3560 0.4079; 0.1103 0.3690 0.6533; 0.1426 0.3726 0.8991; 0.1569 0.6091 0.0972; 0.0860 0.6140 0.3819; 0.1700 0.6123 0.6275; 0.0831 0.6028 0.8609; 0.1174 0.8523 0.1613; 0.1483 0.8705 0.4080; 0.1044 0.8709 0.6501; 0.1482 0.8594 0.8905; 0.4007 0.1736 0.1211; 0.3405 0.1433 0.3773; 0.4228 0.1447 0.6307; 0.3528 0.1282 0.8769; 0.4034 0.3786 0.4023; 0.3588 0.3879 0.6537; 0.3873 0.3810 0.9139; 0.4068 0.6496 0.1297; 0.3466 0.6561 0.3830; 0.4216 0.6434 0.6309; 0.3494 0.6356 0.8833; 0.3547 0.9036 0.1477; 0.4000 0.8945 0.4002; 0.3594 0.8852 0.6509; 0.3937 0.8847 0.9031; 0.6418 0.1365 0.1439; 0.5948 0.1107 0.3877; 0.6698 0.1088 0.6319; 0.6011 0.1329 0.8905; 0.5437 0.4004 0.1582; 0.6505 0.3630 0.3916; 0.6070 0.3640 0.6458; 0.6401 0.3837 0.8996; 0.6538 0.6254 0.1282; 0.5857 0.6141 0.3791; 0.6712 0.6039 0.6216; 0.6037 0.6333 0.8759; 0.5955 0.8892 0.1519; 0.6486 0.8681 0.3973; 0.6087 0.8651 0.6504; 0.6388 0.8847 0.9043; 0.8825 0.1439 0.1486; 0.8411 0.1313 0.3941; 0.9194 0.1399 0.6350; 0.8481 0.1283 0.8841; 0.8246 0.3894 0.1410; 0.8954 0.3827 0.4002; 0.8601 0.3818 0.6515; 0.8924 0.3702 0.9005; 0.9097 0.6423 0.1253; 0.8327 0.6396 0.3708; 0.9162 0.6391 0.6200; 0.8453 0.6212 0.8849; 0.8404 0.8746 0.1544; 0.8984 0.8796 0.3992; 0.8548 0.8845 0.6424; 0.8816 0.8625 0.8853"}}, "notes_on_the_results": {"doubts": ["In LDA, the reversed state of the route with the layers changing roles distorted past our own limits for counting it as that phase, or changed its variant. It ended 0.30 Å rms from the pure polar phase, with 4 atoms over 0.7 Å from its sites, and 47% of the way to the tetragonal phase."]}, "run_times": ["tighter r²SCAN+rVV10 relaxations of the phases in our DFT code, 12 runs (95 atoms): 51 to 278 s each on 8 vCPUs (AMD EPYC, Intel Xeon).", "one route's r²SCAN+rVV10 relaxations and elastic bands in our DFT code, with starts and steps from PET-MAD, 3 runs (95 atoms): 407 to 677 s each on 16 vCPUs (AMD EPYC).", "a search for paths with PET-MAD, and its r²SCAN+rVV10 saddles in our DFT code (95 atoms): 1,477 s on 8 vCPUs (AMD EPYC).", "a search for paths with PET-MAD, and its r²SCAN+rVV10 saddles in our DFT code (95 atoms): 1,264 s on 16 vCPUs (Intel Xeon).", "r²SCAN+rVV10 single points in our DFT code, with a search for lower electronic states and Bader charges (95 atoms): 1,022 s on 8 vCPUs (AMD EPYC).", "the phases, bands and saddle relaxed again in r²SCAN, in our DFT code, with steps from PET-MAD (95 atoms): 2,018 s on 4 vCPUs (AMD EPYC).", "tighter r²SCAN relaxations of the phases in our DFT code (95 atoms): 184 s on 8 vCPUs (AMD EPYC).", "r²SCAN single points in our DFT code, with a search for lower electronic states (95 atoms): 366 s on 8 vCPUs (AMD EPYC).", "the phases, bands and saddle relaxed again in PBEsol, in our DFT code, with steps from PET-MAD (95 atoms): 1,293 s on 4 vCPUs (AMD EPYC).", "tighter PBEsol relaxations of the phases in our DFT code (95 atoms): 399 s on 8 vCPUs (Intel Xeon).", "PBEsol single points in our DFT code, with a search for lower electronic states (95 atoms): 98 s on 8 vCPUs (AMD EPYC).", "the phases, bands and saddle relaxed again in LDA, in our DFT code, with steps from PET-MAD (95 atoms): 1,906 s on 4 vCPUs (AMD EPYC).", "tighter LDA relaxations of the phases in our DFT code (95 atoms): 226 s on 8 vCPUs (Intel Xeon).", "LDA single points in our DFT code, with a search for lower electronic states (95 atoms): 98 s on 8 vCPUs (AMD EPYC).", "HSE06 single points in our DFT code, with a search for lower electronic states (95 atoms): 61 s on one H200.", "r²SCAN+rVV10 single points in our DFT code, with a search for lower electronic states and Berry phases (95 atoms): 699 s on 16 vCPUs (AMD EPYC).", "r²SCAN single points in our DFT code, with a search for lower electronic states and Berry phases (95 atoms): 648 s on 16 vCPUs (AMD EPYC).", "PBEsol single points in our DFT code, with a search for lower electronic states and Berry phases (95 atoms): 271 s on 8 vCPUs (AMD EPYC).", "LDA single points in our DFT code, with a search for lower electronic states and Berry phases (95 atoms): 172 s on 8 vCPUs (AMD EPYC).", "r²SCAN+rVV10 single points in our DFT code, with a search for lower electronic states, 2 runs (95 atoms): 122 to 125 s each on 8 vCPUs (AMD EPYC).", "HSE06 single points in our DFT code, with a search for lower electronic states (95 atoms): 13 s on one H100."]}